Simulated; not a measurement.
{"formula": "SrVO3", "space_group": "I4/mcm", "property": "dielectric response", "method": {"name": "PBEsol+U (U = 2.4 eV on V) perturbation theory, at 0 K", "program": "dft", "known_error": "In our tests of PBEsol on magnetic insulators, nearly all with a U, the electronic permittivity was typically 17% above the measured one (17 crystals, whose mean errors ran from 5 to 40%), and the static one typically 15% off, mostly too high, and at worst by about 43% (19, many measured at room temperature)."}, "notes": ["The remaining notes are on the crystal's structure and ground state.", "r²SCAN+U can choose the wrong magnetic order, or give one to a crystal that really has none.", "A U can give moments to a compound with one d electron that really has none, as it does the metal SrVO₃, and VO₂, whose ions really pair.", "With a U, an order of the d orbitals can distort a crystal far more than it really does."], "structure": {"cell": {"a": 5.403, "c": 7.871}, "sites": [["Sr", "4a", 0, 0, 0.25], ["V", "4d", 0, 0.5, 0], ["O", "4b", 0, 0.5, 0.25], ["O", "8h", 0.2416, 0.7416, 0]], "relaxed_in": "r²SCAN+U (U = 1 eV on V)", "starting_structure": "a calculated one from the Open Quantum Materials Database"}, "values": {"static_permittivity": null, "electronic_permittivity": null, "ionic_permittivity": null, "refractive_index": null, "principal_refractive_indices": null, "birefringence": null, "reflectance_below_the_gap": null, "electronic_polarisability_Å3_per_formula_unit": null, "static_permittivity_tensor": null, "electronic_permittivity_tensor": null, "born_charges_e": null, "infrared_active_frequencies_cm-1": null, "permittivity_that_each_adds": null, "other_optical_frequencies_cm-1": null, "highest_polar_longitudinal_frequency_cm-1": null}, "ground_state": {"method": "r²SCAN+U", "program": "dft", "energy_above_hull_meV_per_atom": 0, "magnetic_order": "antiferromagnetic"}, "notes_on_the_results": {"notes": ["No permittivity is given. In r²SCAN+U the gap is under 0.3 eV, so the crystal was relaxed again in PBEsol+U, with a U of 2.4 eV on V. These results are for that crystal, and the structure that is given is the one from which it began. The new cell is 1.5% smaller, with the space group Cmce. Any axes, sites and symmetries in these results are that group's. In PBEsol+U the crystal has no gap, so it screens a steady field completely.", "The remaining notes are on the crystal's structure and ground state.", "The crystal's relaxation began in space group C2/m with 10 atoms in the primitive cell, and ended within 0.03 Å of the higher symmetry of space group I4/mcm."]}, "run_times": {"this_property": ["PBEsol+U single point, 6 runs (20 atoms, spin-polarised): from 12 s (30 k-points, light settings) to 51 s (36 k-points) on 4 vCPUs (Intel Xeon), summing to 2.7 min.", "PBEsol+U search for the lowest filling of the orbitals, 3 runs (20 atoms, 16 k-points, spin-polarised, light settings): 27 s to 4.0 min each on 4 vCPUs (Intel Xeon), summing to 7.3 min.", "PBEsol+U relaxation, 4 runs (20 atoms, spin-polarised): from 29 s (192 k-points, 2 steps) to 77 s (192 k-points, 10 steps) on 16 vCPUs (Intel Xeon), summing to 3.6 min.", "PBEsol+U single point with band energies, 2 runs (20 atoms, 405 k-points, spin-polarised): 33 s (bands at 242 k-points) and 49 s (bands at 14 k-points) on 16 vCPUs.", "Together these used 2.0 vCPU-hours."]}}